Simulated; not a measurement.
{"formula": "La6BiTe5", "space_group": "C2/m", "property": "plasma frequency and Fermi velocity", "method": {"name": "r²SCAN+rVV10", "program": "The DFT code and BoltzTraP2 26.3.1", "known_error": "In our tests on 28 metals, its plasma frequencies missed the measured ones by 13% in the median and were mostly too high, most of all in the magnets Fe and FeSn, at 1.7 and 2.6 times the measured."}, "notes": ["BoltzTraP2 interpolated the bands from 8541 irreducible k-points. The sums over the Fermi surface are at 300 K, without spin–orbit coupling. The plasma frequency is Drude's, unscreened. All electrons are taken to have one mean free path λ, which isn't calculated. Correlations that make electrons heavier are left out."], "structure": {"cell": {"a": 7.951, "b": 13.772, "c": 7.945, "beta": 109.51}, "sites": [["La", "4i", 0.2503, 0, 0.7489], ["La", "8j", 0.2493, 0.3331, 0.749], ["Bi", "2a", 0, 0, 0], ["Te", "2d", 0, 0.5, 0.5], ["Te", "4g", 0, 0.3331, 0], ["Te", "4h", 0, 0.1663, 0.5]], "relaxed_in": "r²SCAN+rVV10", "starting_structure": "a calculated one from the Alexandria database"}, "values": {"plasma_frequency_eV": 4.07, "rms_fermi_velocity_1e5_m_per_s": 5.88, "resistivity_times_mean_free_path_1e-16_ohm_m2": 18.2, "lowest_plasma_frequency_eV": 3.95, "highest_plasma_frequency_eV": 4.2, "resistivity_times_mean_free_path_along_best_axis_1e-16_ohm_m2": 17.5, "resistivity_times_mean_free_path_along_worst_axis_1e-16_ohm_m2": 19.1}, "ground_state": {"method": "r²SCAN+rVV10", "program": "dft", "energy_above_hull_meV_per_atom": 0, "magnetic_order": "none"}, "notes_on_the_results": {"notes": ["The plasma frequency is 4.20 eV at 15° from [101], 4.08 along b and 3.95 at 15° from [10−1], with a root mean square of 4.07. On their own k-mesh, these sums have 0.63 states per eV and atom at the Fermi level.", "The resistivity times λ is 17.5 × 10⁻¹⁶ Ω m² at 13° from [101], 18.2 along b and 19.1 at 13° from [10−1], with a harmonic mean of 18.2."]}, "run_times": {"this_property": ["r²SCAN+rVV10 single point with band energies, 17 runs (12 atoms, 5×5×5 k-mesh): from 19 s (bands at 64 k-points) to 2.3 min (bands at 1,424 k-points) on 16 vCPUs (AMD EPYC), summing to 24 min.", "BoltzTraP2, band interpolation and Boltzmann transport, 5 runs (12 atoms, 7 bands): from 5 s (64 irreducible k-points) to 57 s (2,846 irreducible k-points) on 4 vCPUs (AMD EPYC), summing to 85 s.", "BoltzTraP2, band interpolation and Boltzmann transport (12 atoms, 7 bands, 8,541 irreducible k-points): 4.1 min on 32 vCPUs (AMD EPYC).", "Together these used 8.8 vCPU-hours."]}}